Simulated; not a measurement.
{"formula": "C10H10BrClN2OS", "space_group": "P-1", "property": "effective masses", "method": {"name": "r²SCAN+rVV10 without spin–orbit coupling or phonons, as the bare bands' conductivity masses, averaged over each edge's carriers at 300 K", "program": "The DFT code and BoltzTraP2 26.3.1"}, "notes": ["A carrier's mass is the harmonic mean over directions.", "The distance to the next band is the least at one k-point, among the states within 0.1 eV of the edge.", "A density-of-states mass gives the effective density of states at 300 K, and can lie under the conductivity mass where a band isn't parabolic.", "Coordinates of k are in the reciprocal axes of the conventional cell.", "The remaining notes are on the crystal's structure and ground state.", "In a crystal of molecules, the gap in r²SCAN+rVV10 was typically 35 to 45% narrower than by G₀W₀ in our tests."], "caution": "Some of these results are doubtful; see the notes after them.", "structure": {"cell": {"a": 5.307, "b": 8.123, "c": 13.541, "alpha": 92.9, "beta": 95.34, "gamma": 92.01}, "sites": [["C", "2i", -0.0093, 0.3696, 0.3394], ["C", "2i", 0.1303, 0.7403, 0.5906], ["C", "2i", 0.1779, 0.9138, 0.6356], ["C", "2i", 0.263, 0.6331, 0.0658], ["C", "2i", 0.2767, 0.1922, 0.9158], ["C", "2i", 0.3572, 0.567, 0.3314], ["C", "2i", 0.352, 0.6963, 0.9821], ["C", "2i", 0.3663, 0.2572, 0.832], ["C", "2i", 0.4021, 0.6539, 0.1588], ["C", "2i", 0.4157, 0.2176, 0.0075], ["H", "2i", 0.0227, 0.7404, 0.5179], ["H", "2i", 0.082, 0.5657, 0.0602], ["H", "2i", 0.0977, 0.1225, 0.909], ["H", "2i", 0.1289, 0.5047, 0.2117], ["H", "2i", 0.2701, 0.4409, 0.4509], ["H", "2i", 0.2731, 0.9151, 0.7104], ["H", "2i", 0.3151, 0.6905, 0.5787], ["H", "2i", 0.2859, 0.9891, 0.5891], ["H", "2i", 0.245, 0.6783, 0.9101], ["H", "2i", 0.2559, 0.239, 0.761], ["O", "2i", 0.1, 0.6228, 0.7468], ["N", "2i", 0.2047, 0.4588, 0.3788], ["N", "2i", 0.2906, 0.5756, 0.2346], ["S", "2i", 0.403, 0.3291, 0.6005], ["Br", "2i", 0.2862, 0.1372, 0.1229], ["Cl", "2i", 0.1186, 0.9854, 0.3544]], "relaxed_in": "r²SCAN+rVV10", "starting_structure": "a measured one from the Crystallography Open Database"}, "values": {"electron_mass_mₑ": 2.4, "electron_masses_by_direction_mₑ": {"at 27° from a": 1.2, "at 11° from [1−10]": 4.0, "at 12° from the normal to the ab plane": 5.2}, "electron_density_of_states_mass_mₑ": 2.5, "effective_density_of_conduction_states_at_300_K_per_cm3": 9.6e+19, "conduction_bottom_at": "zone-boundary point k = (0.5, 0, 0)", "distance_to_the_next_conduction_band_eV": 0.0, "hole_mass_mₑ": 6.9, "hole_masses_by_direction_mₑ": {"at 30° from the normal to the bc plane": 6.1, "at 15° from [11−1]": 6.3, "at 17° from [011]": 8.7}, "hole_density_of_states_mass_mₑ": 4.6, "effective_density_of_valence_states_at_300_K_per_cm3": 2.5e+20, "valence_top_at": "zone-boundary point k = (0.5, −0.5, 0)", "distance_to_the_next_valence_band_eV": 0.17}, "ground_state": {"method": "r²SCAN+rVV10", "program": "dft", "energy_above_hull_meV_per_atom": 272, "magnetic_order": "none"}, "notes_on_the_results": {"notes": ["The remaining notes are on the crystal's structure and ground state.", "Its volume ends 6% smaller than in the measured structure from which it began. The calculation leaves out thermal and zero-point expansion."], "on_the_method": {"known_error": "We have no test on crystals of molecules or on bands as narrow as its holes', whose masses depend strongly on the functional, and whose real carriers often hop as small polarons."}}, "run_times": {"this_property": ["r²SCAN+rVV10 single point with band energies, 5 runs (52 atoms, 20 k-points): from 18 s (bands at 51 k-points) to 54 s (bands at 320 k-points) on 16 vCPUs (AMD EPYC), summing to 3.0 min.", "BoltzTraP2, band interpolation and Boltzmann transport (52 atoms, 5 bands, 382 irreducible k-points): 5 s on 4 vCPUs (AMD EPYC).", "Together these used 49 vCPU-minutes."]}}